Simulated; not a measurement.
{"formula": "Pd9Cu2Zn", "space_group": "P4/mmm", "property": "magnetic ground state among collinear orders", "method": {"name": "r²SCAN", "program": "dft", "known_error": "On metals with no moment on V to Ni or in an f shell in our tests, it told rightly whether a magnet has a net moment or is an antiferromagnet in 4 of 7, gave moments to 7 of 18 that have no magnetic order, and made weak magnets' moments several times too large. Its competing phases and elements may have used any of our builds. Put on one zero, their energies agreed within 0.13 meV per atom in nine of ten, but about one magnetic run in fifty ended in another state."}, "structure": {"cell": {"a": 3.848, "c": 11.552}, "sites": [["Pd", "1a", 0, 0, 0], ["Pd", "2e", 0, 0.5, 0.5], ["Pd", "2g", 0, 0, 0.3345], ["Pd", "4i", 0, 0.5, 0.1684], ["Cu", "2h", 0.5, 0.5, 0.3342], ["Zn", "1c", 0.5, 0.5, 0]], "relaxed_in": "r²SCAN", "starting_structure": "a calculated one from the Alexandria database"}, "values": {"magnetic_order": "none", "kind_of_order_is_decided_in_this_method": true, "net_moment_μB_per_formula_unit": 0.0}, "ground_state": {"method": "r²SCAN", "program": "dft", "energy_above_hull_meV_per_atom": 19}, "notes_on_the_results": {"notes": ["No lower state came from starting with parallel or opposed spins. The first, coarse run had moments, which died in the relaxation."]}}